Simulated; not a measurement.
{"formula": "Ba2Pd6InB", "space_group": "R-3m", "property": "electric field gradients and quadrupole couplings", "method": {"name": "r²SCAN", "program": "our DFT code", "known_error": "In our tests on 74 crystals, 83 quadrupole couplings of various elements lay typically 10% from the measured ones, and within 25% four times in five, though small ones can be far off."}, "notes": ["The gradients are for atoms at rest. Vzz is the tensor's principal value of largest size. A coupling is the size of eQVzz/h, for the isotope's tabulated quadrupole moment Q (Stone, IAEA, INDC(NDS)-0833, 2021).", "Spin–orbit coupling is left out, which can move the gradients at and beside In. In our tests it moved some heavy elements' by next to nothing, and Bi's in Bi₂Se₃ by over half.", "The gradient at Pd is what is left of large parts that cancel. In our repeats of gradients over 0.3 × 10²¹ V/m² that passed our other checks, our DFT code's and VASP's sizes differed by over a quarter at 3 of 36 sites of Pd and 12 of 55 of Pt."], "caution": "Some of these results are doubtful; see the notes after them.", "values": {"sites": {"Ba": {"Vzz_1e21_V_per_m2": -0.6, "asymmetry": 0.0, "isotope": "137Ba", "quadrupole_coupling_size_MHz": 3.4, "highest_NQR_line_MHz": 1.7}, "Pd": {"Vzz_1e21_V_per_m2": -6.67, "asymmetry": 0.42, "isotope": "105Pd", "quadrupole_coupling_size_MHz": 106, "highest_NQR_line_MHz": 30.9}, "In": {"Vzz_1e21_V_per_m2": -25.2, "asymmetry": 0.0, "Vzz_axis": "along c", "isotope": "115In", "quadrupole_coupling_size_MHz": 470, "highest_NQR_line_MHz": 78.4}, "B": {"Vzz_1e21_V_per_m2": -0.03}}}, "structure": {"cell": {"a": 6.013, "c": 19.713}, "sites": [["Ba", "6c", 0, 0, 0.274], ["Pd", "18h", 0.1577, 0.8423, 0.1116], ["In", "3a", 0, 0, 0], ["B", "3b", 0, 0, 0.5]], "relaxed_in": "r²SCAN", "starting_structure": "a calculated one from the Alexandria database"}, "ground_state": {"method": "r²SCAN", "program": "our DFT code", "energy_above_hull_meV_per_atom": 39, "magnetic_order": "none"}, "notes_on_the_results": {"notes": ["By Löwdin's projections, In's p orbital along the axis of Vzz holds 0.97 electrons, and the two across it 0.61 each on average. These counts move charge from anions to cations, so they compare only between sites with like neighbours, and to about 0.03 electron. In our tests such counts followed large changes of a gradient, but not always those of about 10%.", "At Ba, Pd and B, a coarser mesh of k-points may change the gradient by up to a quarter, or by 0.04 × 10²¹ V/m² where it is small.", "At B the asymmetry comes out as 0.00, and 11B's coupling and highest NQR line as 0.027 and 0.014 MHz. Only Vzz is given as a value, and it shows only that the gradient is near zero, since in a metal so small a one may be mostly the k-mesh's noise."]}, "run_times": {"this_property": ["Our DFT code, r²SCAN single point with electric field gradients, 2 runs (10 atoms): 14 s (11×11×11 k-mesh) and 18 s (1,960 k-points) on 16 vCPUs (AMD EPYC).", "Our DFT code, r²SCAN single point (10 atoms, 448 k-points): 15 s on 4 vCPUs (AMD EPYC).", "Together these used 9.5 vCPU-minutes."]}}